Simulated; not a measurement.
{"formula": "MoTe2", "space_group": "P6_3mc", "property": "spin–orbit splittings at the band edges", "method": {"name": "r²SCAN with spin–orbit coupling", "program": "dft", "known_error": "In our tests on 11 semiconductors with no atom heavier than tellurium, r²SCAN's split-off energies were typically 5% under the measured ones (in Carrier and Wei, arXiv:cond-mat/0403409), while its gaps are usually too narrow, and its spin splittings have had only one test against measurement (Sakano et al., arXiv:1205.3005)."}, "notes": ["The bands, and so the gap, were made self-consistent with spin–orbit coupling, with no atom moved.", "Coordinates of k are in the reciprocal axes of the conventional cell.", "The remaining notes are on the crystal's structure and ground state.", "Without spin–orbit coupling, a narrow gap in r²SCAN+rVV10 of a compound of Sb, Te, Hg or Tl can be too wide as well as too narrow."], "values": {"r²SCAN_gap_without_the_coupling_eV": 0.97, "r²SCAN_gap_with_the_coupling_eV": 0.96, "valence_top_at": "Γ", "conduction_bottom_at": "near k = (0.21, 0.2, 0)", "valence_spin_splitting_meV": 0, "valence_spin_splitting_coefficient_α_eV_Å": "under 0.05", "conduction_spin_splitting_meV": 4}, "measured": ["Measured on MoTe2 (2H): band gap 1.0 eV (indirect).", "Measured on MoTe2 (2H, P63/mmc): band gap 1.0 eV.", "Measured on MoTe2 (P63/mmc): band gap 0.85 eV (ionic gate spectroscopy)."], "structure": {"cell": {"a": 3.547, "c": 28.716}, "sites": [["Mo", "2b", "1/3", "2/3", 0], ["Mo", "2b", "1/3", "2/3", 0.2523], ["Te", "2a", 0, 0, 0.0624], ["Te", "2a", 0, 0, 0.4376], ["Te", "2b", "1/3", "2/3", 0.6899], ["Te", "2b", "1/3", "2/3", 0.8147]], "relaxed_in": "r²SCAN+rVV10", "starting_structure": "a calculated one from the Open Quantum Materials Database"}, "ground_state": {"method": "r²SCAN+rVV10", "program": "dft", "energy_above_hull_meV_per_atom": 8, "magnetic_order": "none"}, "notes_on_the_results": {"notes": ["Without the coupling, the valence edge at Γ has three levels within 184 meV. With it, the second pair of levels there lies 110 meV lower than the first, and the third 190 meV lower. The closest fit to one threefold level has a split-off energy of 46 meV. That doesn't count as a value, since unrelated levels can fit so small an energy by chance.", "Without the coupling, the conduction edge isn't a threefold level that lies clear of the other bands, so it gets no split-off energy.", "Spins at the valence edge: the band's two branches lie within 1 meV of each other. Near Γ they have no splitting that is linear in k, or one with a coefficient under 0.05 eV Å.", "Spins at the conduction edge: the band's two branches lie 4.1 meV apart. The edge is a valley away from the k-points at which time reversal makes them meet, so it has no linear coefficient.", "The remaining notes are on the crystal's structure and ground state.", "The crystal lies 8 meV per atom above another structure of this formula, a measured one (COD 9009147) in space group P6_3/mmc."]}, "run_times": {"this_property": ["r²SCAN single point, 2 runs (12 atoms): 12 s (49 k-points) and 31 s (242 k-points) on 4 vCPUs (AMD EPYC).", "r²SCAN single point with band energies, 3 runs (12 atoms, 49 k-points): from 19 s (bands at 24 k-points) to 30 s (bands at 39 k-points) on 4 vCPUs (AMD EPYC), summing to 69 s.", "r²SCAN+SOC single point with band energies (12 atoms, 49 k-points, with a search for the band edges over many further k-points): 59 s on 16 vCPUs (AMD EPYC).", "Together these used 23 vCPU-minutes."]}}